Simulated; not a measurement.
{"formula": "La6SeBr8", "space_group": "R-3", "property": "Bader charges", "method": {"name": "r²SCAN+rVV10, with Bader's analysis of the density", "program": "our DFT code", "known_error": "In our tests on over 100 crystals, our DFT code's and VASP's mean charges of an element differed by 0.01 e in the median, and by about 0.3 e at most, in perchlorates, where our DFT code's match a calculation with all the electrons."}, "notes": ["Sites are numbered by element in the order of the structure's list, and are given only where an element's atoms differ by 0.05 e or more.", "A Bader charge is not an oxidation state: in a salt it's usually smaller, and in an alloy it also counts how the atoms share the space.", "Our own script averages the atoms' charges, and gives any maximum of the density on a bond between two like atoms of a non-metal or metalloid to those atoms.", "Electrons between the atoms, as in an electride, count as an atom's unless the density has a maximum there."], "values": {"mean_charges_e": {"La": 1.46, "Se": -1.78, "Br": -0.87}, "charges_of_unlike_sites_e": {"Br1": -1.21, "Br2": -0.76}, "mean_basin_volumes_Å3": {"La": 24.6, "Se": 31.7, "Br": 36.4}}, "structure": {"cell": {"a": 7.39, "c": 30.052}, "sites": [["La", "18f", 0, 0.3259, 0.0558], ["Se", "3a", 0, 0, 0], ["Br", "6c", 0, 0, 0.3333], ["Br", "18f", 0.0001, 0.3355, 0.8832]], "relaxed_in": "r²SCAN+rVV10", "starting_structure": "a calculated one from the Alexandria database"}, "ground_state": {"method": "r²SCAN+rVV10", "program": "our DFT code", "energy_above_hull_meV_per_atom": 53, "magnetic_order": "none"}, "run_times": {"this_property": ["Our DFT code, r²SCAN+rVV10 single point with Bader charges (15 atoms, 196 k-points): 36 s on 16 vCPUs (Intel Xeon)."]}}